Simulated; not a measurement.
{"formula": "CaRuF6", "space_group": "R-3", "property": "magnetic ordering temperature, exchange couplings and magnons", "method": {"name": "r²SCAN fit to collinear orders' energies, with a classical Monte Carlo", "program": "The DFT code and UppASD 6.0.2", "known_error": "On insulators in our tests, it came within a quarter of the measured ordering temperature for 8 of 17, and was mostly too high."}, "notes": ["Those differ slightly, which adds to the error of any difference between the runs, and can by itself fail a check.", "These values belong to the calculated collinear order, which may well not be the real one, and another order would have others.", "The couplings are from the energies of collinear orders, with the relaxed crystal held. 14 runs were made, in cells of up to 32 atoms. The k-meshes have 40 to 98 points. The order's distortion, which is averaged out of the structure, is left out of these runs too. It lowers the calculated order, so the model can understate that order's stability and its ordering temperature.", "The Curie–Weiss temperature is much rougher than an ordering temperature, and can have the wrong sign where couplings compete.", "With the same couplings, quantum spins S would have mean-field and Curie–Weiss temperatures (S + 1)/S times as large as these classical ones.", "The remaining notes are on the crystal's structure and ground state.", "r²SCAN can choose the wrong magnetic order, or give one to a crystal that really has none."], "caution": "Some of these results are doubtful; see the notes after them.", "values": {"curie_temperature_K": null}, "structure": {"cell": {"a": 5.289, "c": 14.831}, "sites": [["Ca", "3a", 0, 0, 0], ["Ru", "3b", 0, 0, 0.5], ["F", "18f", 0.0332, 0.3813, 0.2434]], "relaxed_in": "r²SCAN", "starting_structure": "a calculated one, made by putting other elements into a structure from the Materials Project or the Crystallography Open Database and relaxing it with the learned potential PET-OMat"}, "ground_state": {"method": "r²SCAN", "program": "dft", "energy_above_hull_meV_per_atom": 0, "magnetic_order": "ferromagnetic", "kind_of_order_is_decided_in_this_method": false}, "notes_on_the_results": {"notes": ["The fit is too poor for any of the figures below to be given as a value. Such a misfit comes from couplings of more than two spins, from orbitals that are filled differently in different orders, or from longer couplings than could be fitted.", "They are fitted to E = −Σ J e·e over pairs of unit vectors, so a positive J favours parallel spins. There are 4 couplings, out to 9.2 Å, which take in those of longer bonds. Of the couplings, 2 are too small to tell from none, and taken as none. The fit misses the energies by 1.5 meV per spin, where those energies span 8.4 meV per spin. The spins are Ru 2.0 μB, by the orders' net moments.", "The chief couplings in meV, each with the first atom's number of such neighbours: Ru–Ru −0.82 (6 at 5.29 Å), +0.98 (6 at 5.81 Å).", "All of one atom's couplings add up to: Ru +0.94 meV.", "Cooled in UppASD, the model ends in a spiral or canted state, 1.3 meV per spin below this order. That gain is 74.3% of the cooled state's energy. In that state the Ru–Ru pairs at 5.29 Å that are parallel in this order have a mean cosine of −0.24, and the Ru–Ru pairs at 5.81 Å that are parallel in this order have a mean cosine of +0.41. The gain is under twice what the fit misses its own energies by, so it doesn't show which state is really lower.", "In a classical Monte Carlo (UppASD) the cooled state orders at 4.7 K, against 14 K in mean field. That state isn't the collinear order that was calculated. In one direction the order has next to no stiffness, so the Monte Carlo's figure depends much on the shape of the sample that was simulated, and isn't given as a value. The Curie–Weiss temperature is +3.6 K.", "The remaining notes are on the crystal's structure and ground state.", "The magnetic order is undecided, since the lowest states are too close to rank with confidence.", "A distortion to a lower symmetry strains the crystal by up to 0.8% and shifts atoms by up to 0.03 Å, which is averaged out in the structure that is given.", "Without a U, the gap in r²SCAN of a compound with moments on an open d shell can be several times too narrow.", "The ground state leaves out spin–orbit coupling, which is strong on Ru, and can change or remove the moments, and with them the order and any gap."]}, "run_times": {"this_property": ["r²SCAN single point, 12 runs (spin-polarised): from 10 s (16 atoms, 90 k-points) to 36 s (32 atoms, 45 k-points) on 16 vCPUs (AMD EPYC), summing to 4.8 min.", "r²SCAN single point, 2 runs (16 atoms, 98 k-points, spin-polarised): 23 to 32 s each on 4 vCPUs (AMD EPYC).", "UppASD, classical Heisenberg Monte Carlo temperature scan with the model's ground state (1 spin and 6 couplings per cell, supercells of some thousands of spins): 60 s on 16 vCPUs (AMD EPYC).", "Together these used 97 vCPU-minutes."]}}